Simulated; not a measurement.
{"formula": "CsC6HO4Cl2·2H2O", "space_group": "P2_1/c", "property": "refractive index and optical absorption", "method": {"name": "r²SCAN+rVV10 by independent particles, moved to HSE06's gap, without excitons, local fields, phonons or spin–orbit coupling", "program": "dft", "known_error": "In our tests on 54 crystals with direct gaps over 1.2 eV, it missed the refractive index measured below the gap by 3% on average, while Abbe numbers were about a quarter too high, and absorption near the edge was often only half the measured."}, "notes": ["Local fields, which are strong in a molecule or a molecular ion, would lower the index most along its bonds, and can halve the birefringence, though they hardly changed a carbonate's.", "The onsets share the error of HSE06's gap. In our tests on 150 semiconductors to which it gave 1 to 4 eV, HSE06 missed the measured gap by 0.3 eV on average, and was up to about 1 eV too narrow in ionic ones.", "Coordinates of k are in the reciprocal axes of the conventional cell.", "The remaining notes are on the crystal's structure and ground state.", "The gap in r²SCAN+rVV10 is typically 20 to 30% too narrow, by our tests."], "caution": "The crystal's structure or ground state is in some doubt; see the notes after the results.", "structure": {"cell": {"a": 9.332, "b": 6.799, "c": 17.34, "beta": 116.81}, "sites": [["Cs", "4e", 0.1771, 0.0585, 0.1438], ["H", "4e", 0.0631, 0.1263, 0.4443], ["H", "4e", 0.0867, 0.6384, 0.0392], ["H", "4e", 0.2315, 0.5347, 0.1786], ["H", "4e", 0.3756, 0.0332, 0.7705], ["H", "4e", 0.4529, 0.0746, 0.6713], ["C", "4e", 0.3011, 0.6899, 0.4758], ["C", "4e", 0.3022, 0.7386, 0.8985], ["C", "4e", 0.3991, 0.2384, 0.9479], ["C", "4e", 0.4003, 0.1849, 0.5235], ["C", "4e", 0.4402, 0.6778, 0.8966], ["C", "4e", 0.4637, 0.6688, 0.5571], ["O", "4e", 0.0541, 0.6222, 0.0844], ["O", "4e", 0.1782, 0.6437, 0.4811], ["O", "4e", 0.2809, 0.1228, 0.5304], ["O", "4e", 0.3338, 0.0338, 0.7078], ["O", "4e", 0.4381, 0.6101, 0.8259], ["O", "4e", 0.4625, 0.5913, 0.6218], ["Cl", "4e", 0.1225, 0.7293, 0.8054], ["Cl", "4e", 0.2173, 0.2291, 0.8561]], "relaxed_in": "r²SCAN+rVV10", "starting_structure": "a measured one from the Crystallography Open Database"}, "values": {"refractive_index_at_long_wavelengths": 1.88, "electronic_permittivity": 3.53, "refractive_index_at_589_nm": 2.21, "refractive_index_at_589_nm_by_polarisation": {"at 52° from c": 1.89, "at 25° from a": 2.29, "along b": 2.44}, "birefringence_at_long_wavelengths": 0.272, "birefringence_at_589_nm": 0.556, "abbe_number": null, "onset_of_direct_absorption_at_1_per_μm_eV": 2.05, "onset_above_band_gap_eV": 0.01, "onset_of_direct_absorption_at_10_per_μm_eV": 2.21, "direct_absorption_at_589_nm_per_μm": 2.5, "efficiency_of_an_ideal_solar_cell_0.5_μm_thick_by_direct_absorption_percent": 19.6}, "ground_state": {"method": "r²SCAN+rVV10", "program": "dft", "energy_above_hull_meV_per_atom": 233, "magnetic_order": "none"}, "notes_on_the_results": {"notes": ["Every transition is moved up by 0.74 eV, which makes the least direct gap 2.04 eV, as in HSE06. That is also its band gap.", "The transition across r²SCAN+rVV10's least direct gap, at a point near k = (0.24, 0, 0.08), is weak: its Kane energy 2|p|²/m is 0.01 eV, as a mean over polarisations. Several states lie at each end, and the Kane energy is summed over those at one end. The first transition at that point whose mean Kane energy is 1 eV or more lies 1.09 eV higher.", "Some polarisation reaches 1 per μm at 2.04 eV, and at 3.41 eV all of them do, a spread of 1.38 eV. The first polarisation lies along b and the last at 50° from c, 90° apart. In between, the strongest absorption falls back to 0.15 per μm, at 2.92 eV.", "Up to 9 eV, the mean ε₂, smoothed by 0.1 eV, has 5 peaks, of which the lowest in energy and the most prominent are 1.6 at 2.3 eV, 2.4 at 3.2 eV, 3.4 at 3.8 eV and 3.3 at 5.8 eV.", "Light of 589 nm lies above the direct gap, so the index there is the real part of a complex one, which we haven't tested and which can change fast with the wavelength. The mean index doesn't rise from 656 nm to 486, where it is 2.06 and 1.63, so it has no Abbe number.", "Sunlight (AM1.5G) offers 13.8 mA/cm² above the band gap of 2.04 eV, of which a film 500 nm thick on a mirror, with no reflection at its front, absorbs 12.3. With only the radiative loss of a perfect absorber with that gap, a film's efficiency would be 19.6%.", "The remaining notes are on the crystal's structure and ground state.", "Its volume ends 6% smaller than in the measured structure from which it began."]}, "run_times": {"this_property": ["HSE06 single point with band energies (80 atoms, 8 k-points, bands at 5 k-points): 33 s on 32 vCPUs (AMD EPYC).", "r²SCAN+rVV10 single point with independent-particle optics (80 atoms, 18 k-points, 395 bands, k·p interpolation between the k-points): 86 s on 16 vCPUs (AMD EPYC).", "r²SCAN+rVV10 single point with independent-particle optics (80 atoms, 18 k-points, 1 k-point for the optics, 99 empty bands): 60 s on 16 vCPUs (AMD EPYC).", "Together these used 57 vCPU-minutes."]}}